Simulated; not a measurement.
{"material": "amorphous SiO₂/largely crystalline HfO₂ with an oxide layer of 75% P and 25% Ge", "family": "dipole layers between amorphous silica and largely crystalline hafnia", "design": {"dopant": "P", "codopant": "Ge", "share": 25}, "added_cations_1e14_per_cm2": {"Ge": 1.81, "P": 5.44}, "method": "Learned potentials made this structure. NEP89 quenched the two films, and PET-MAD relaxed them, and then, with every mass set to 25 u, melted the middle of the stack at 5000 K, held it at 3200 K for 4.5 ps, cooled it to 1400 K in 9 ps and then to 100 K, and relaxed it. r²SCAN at 500 eV (PAW, Γ point, dipole correction) then relaxed it for up to 12 steps, towards 0.12 eV/Å. Atoms tagged 0 stayed where the potentials put them, and those tagged 2 moved as one body. The undoped stacks' and crystalline oxides' values were calculated beforehand in the DFT code, with the same PAW files. A threshold shift is the vacuum step of a blank, which is the same stack with a layer of HfO₂, less this stack's. In trials with P alone, no chain of bonds joined the silica to the hafnia in 3 of 16 cells. The shift of such a cell is that of two separate faces with the oxide between them, and not of a bonded gate stack.", "check_against_measurements": "This method missed its check: for six elements, differences between mean shifts were 0.32 V off, where 0.25 was allowed and predicting no change gives 0.44. That supports a large change's direction, and not its size. The other quantities are unchecked. No measured shift was compared for Ge. No measured shift was compared for P.", "limits": "There is no silicon channel, gate metal or fixed charge, and the layer was put at the interface by hand. The potentials have no explicit long-range electrostatics. PET-MAD's energies favour large dipoles more than r²SCAN's do, so it probably exaggerates differences between layers. The slab's free faces can set its gap. The melt's height is fixed by an assumed volume for each oxide, which the added thickness mostly repeats.", "note": "This is one small glass. Its step scatters from glass to glass by 0.6 to 1.2 V, depending on the layer, so only the mean of many is a prediction. A state's shares are as the DFT code divides it among the atoms, and another division would give other shares.", "zero_of_the_shifts": "The blank only adds HfO₂ to HfO₂, which should shift nothing, yet its vacuum step lies 0.26 ± 0.05 V from that of the stack with no layer, for an unknown cause. So the zero of these shifts is unsure by about that much, and those from the blank were mostly more negative than the measured ones. This layer's mean shift is negative from the blank and positive from the stack with no layer, so the calculation doesn't show which way it moves a threshold.", "threshold_shift_of_all_cells_V": {"mean": -0.185, "standard_error": 0.107, "cells": 119, "mean_from_the_stack_with_no_layer": 0.08}, "r2SCAN": {"vacuum_step_hafnia_less_silica_eV": 0.223, "slab_gap_eV": 3.686, "highest_filled_state_shares": {"O": 0.95, "Si": 0.0, "Hf": 0.05, "Ge": 0.0, "P": 0.0}, "lowest_empty_state_shares": {"O": 0.6, "Si": 0.39, "Hf": 0.0, "Ge": 0.0, "P": 0.0}, "threshold_shift_V": -1.489, "largest_force_left_eV_per_angstrom": 0.114, "dopants": {"Ge": {"effective_coordination_number": 4.09, "oxygen_bond_angstrom": 1.773, "share_of_its_oxygens_on_Si": 0.11, "share_of_its_oxygens_on_Hf": 0.44}, "P": {"effective_coordination_number": 3.88, "oxygen_bond_angstrom": 1.534, "share_of_its_oxygens_on_Si": 0.35, "share_of_its_oxygens_on_Hf": 0.35}}, "Si_O_Si_bridges": 43, "oxygens_on_one_Si": 10, "O_O_bonds": 0}, "structure_from_the_learned_potentials": {"cell_angstrom": [10.5, 10.5, 30.0], "elements": "O O Si O O O O O O Si Si O Si Si Si O O O Si O O O Si O O O Si Si O O Si O O O Si O Si O O Si O O O O O Si O Si O Si Si O O Si Si Si O O O O O Si O O O O Si Si O O O O Hf O O Hf Hf O O Hf O O O Hf O O O O O O O O O Hf O O O Hf Hf O O Hf O Hf O O Hf O Hf O Hf O O O Hf O Hf Hf O O O O O Hf Hf O Hf Hf Hf Hf O O O O O O Hf O O O O Hf O O O Ge P O O O O O O O P O Ge P O O O O P O O O P O P O O", "tags": "011110111000001011111011111000010110111000100010011000110110111011010101211221211111222112112222112221111222212121111222221121121111112211222222111111111111111111111111111", "positions_angstrom": [[4.499, 5.243, 8.048], [1.799, 2.494, 9.888], [6.657, 5.34, 14.185], [4.343, 7.783, 14.61], [9.775, 6.296, 15.644], [5.368, 9.921, 7.878], [6.606, 6.596, 15.194], [10.444, 9.611, 9.218], [8.301, 6.543, 11.136], [0.792, 3.009, 8.699], [7.914, 2.068, 6.424], [8.447, 5.785, 8.558], [2.76, 0.124, 5.684], [0.438, 2.083, 5.914], [7.765, 6.778, 9.639], [2.792, 8.955, 5.271], [9.815, 4.538, 11.675], [8.058, 8.335, 9.295], [9.072, 5.802, 12.338], [6.176, 6.593, 9.572], [1.638, 8.028, 10.775], [0.823, 3.657, 5.529], [3.245, 8.125, 10.646], [5.961, 1.254, 9.869], [8.243, 0.295, 10.268], [7.886, 2.722, 11.152], [1.415, 1.666, 11.247], [3.788, 9.513, 8.072], [1.086, 4.467, 7.98], [6.609, 2.054, 5.419], [2.963, 7.455, 6.102], [3.65, 6.677, 10.102], [4.731, 3.863, 5.794], [6.646, 0.802, 12.383], [4.817, 5.746, 9.539], [4.02, 1.155, 5.266], [4.651, 4.459, 12.18], [9.757, 9.02, 11.412], [3.935, 8.359, 12.078], [8.201, 5.135, 7.101], [9.337, 1.757, 5.671], [6.716, 5.608, 6.532], [10.414, 2.029, 11.704], [8.079, 3.522, 7.129], [2.84, 0.066, 7.303], [6.01, 0.874, 8.294], [5.501, 5.502, 13.033], [5.057, 2.26, 5.952], [9.622, 5.495, 6.331], [9.453, 3.13, 10.995], [7.174, 1.276, 10.937], [3.342, 8.028, 7.579], [1.396, 0.926, 5.224], [5.08, 5.308, 6.519], [0.69, 9.304, 10.67], [5.35, 7.424, 15.821], [7.493, 1.018, 7.615], [1.554, 0.081, 11.12], [3.038, 4.427, 12.65], [1.676, 6.366, 6.118], [4.913, 4.506, 10.604], [3.884, 8.904, 13.58], [9.844, 3.147, 9.428], [4.261, 6.503, 5.721], [3.61, 9.378, 9.68], [8.05, 5.239, 13.426], [0.707, 5.04, 6.468], [9.0, 9.425, 9.997], [0.707, 1.94, 7.496], [4.75, 2.903, 12.819], [5.08, 1.998, 7.565], [2.966, 2.835, 14.741], [9.014, 4.66, 23.237], [5.585, 10.094, 21.19], [8.988, 0.492, 20.491], [3.763, 2.073, 24.343], [7.263, 2.074, 24.345], [3.989, 2.756, 18.351], [5.512, 6.022, 24.718], [1.852, 8.628, 18.452], [2.011, 10.089, 21.226], [5.632, 8.776, 16.633], [9.19, 10.427, 17.214], [9.363, 6.284, 17.645], [0.259, 8.796, 22.961], [9.015, 3.218, 24.767], [3.762, 8.795, 22.958], [3.726, 10.011, 18.746], [4.716, 6.269, 16.798], [3.766, 6.074, 22.759], [0.184, 5.298, 18.637], [10.445, 7.978, 18.143], [7.257, 8.794, 22.96], [9.007, 9.908, 23.244], [7.26, 6.076, 22.759], [9.008, 0.774, 24.717], [2.238, 4.755, 21.062], [9.08, 9.411, 18.945], [5.51, 9.912, 23.247], [7.267, 3.545, 22.951], [2.011, 3.215, 24.76], [0.547, 1.027, 20.625], [5.121, 1.982, 20.613], [3.818, 3.47, 20.161], [10.474, 2.868, 20.298], [0.263, 6.076, 22.758], [5.515, 4.662, 23.236], [5.511, 0.777, 24.723], [0.259, 7.319, 24.347], [0.619, 0.299, 14.932], [3.761, 7.32, 24.347], [2.4, 6.839, 17.429], [9.006, 8.464, 24.772], [5.139, 4.738, 21.099], [10.199, 1.408, 16.459], [8.058, 7.398, 18.72], [7.699, 6.972, 20.743], [0.261, 2.072, 24.341], [2.01, 6.02, 24.714], [3.765, 3.544, 22.949], [2.011, 0.773, 24.714], [0.258, 0.825, 22.758], [4.242, 1.212, 16.378], [6.979, 1.047, 20.549], [7.257, 7.319, 24.348], [6.835, 0.016, 18.824], [0.261, 4.727, 20.468], [2.01, 9.907, 23.242], [5.236, 10.474, 17.538], [4.047, 6.52, 20.724], [5.755, 7.382, 20.583], [8.838, 8.506, 20.901], [0.575, 10.178, 19.107], [2.461, 1.959, 20.484], [3.768, 0.825, 22.76], [2.01, 8.463, 24.77], [3.774, 0.364, 20.646], [8.987, 2.334, 15.098], [7.258, 0.825, 22.761], [0.263, 3.545, 22.947], [5.508, 8.466, 24.776], [2.014, 4.659, 23.236], [9.011, 6.022, 24.716], [5.513, 3.22, 24.762], [2.447, 1.975, 12.464], [7.315, 2.504, 15.389], [0.287, 6.792, 14.584], [1.502, 2.056, 16.999], [2.034, 9.326, 16.429], [4.776, 10.279, 13.645], [6.422, 3.91, 14.907], [6.508, 1.014, 14.856], [2.63, 7.702, 19.996], [10.093, 6.747, 13.162], [3.233, 2.991, 13.308], [8.92, 5.283, 21.06], [3.147, 2.56, 16.813], [1.345, 9.496, 15.098], [7.942, 4.708, 17.878], [2.985, 4.464, 16.695], [9.345, 2.672, 17.84], [7.453, 2.822, 19.531], [3.405, 5.717, 17.449], [7.084, 9.239, 13.819], [3.809, 5.372, 18.92], [0.26, 8.389, 14.844], [7.958, 3.2, 18.155], [1.631, 6.234, 14.57], [6.342, 10.488, 13.685], [6.948, 2.477, 17.136], [2.359, 9.37, 13.917]]}, "structure_after_r2SCAN": {"cell_angstrom": [10.5, 10.5, 30.0], "elements": "O O Si O O O O O O Si Si O Si Si Si O O O Si O O O Si O O O Si Si O O Si O O O Si O Si O O Si O O O O O Si O Si O Si Si O O Si Si Si O O O O O Si O O O O Si Si O O O O Hf O O Hf Hf O O Hf O O O Hf O O O O O O O O O Hf O O O Hf Hf O O Hf O Hf O O Hf O Hf O Hf O O O Hf O Hf Hf O O O O O Hf Hf O Hf Hf Hf Hf O O O O O O Hf O O O O Hf O O O Ge P O O O O O O O P O Ge P O O O O P O O O P O P O O", "tags": "011110111000001011111011111000010110111000100010011000110110111011010101211221211111222112112222112221111222212121111222221121121111112211222222111111111111111111111111111", "positions_angstrom": [[4.499, 5.243, 8.048], [1.787, 2.487, 9.885], [6.648, 5.34, 14.169], [4.326, 7.794, 14.58], [9.844, 6.328, 15.602], [5.368, 9.921, 7.878], [6.587, 6.604, 15.166], [10.42, 9.628, 9.256], [8.314, 6.502, 11.141], [0.792, 3.009, 8.699], [7.914, 2.068, 6.424], [8.447, 5.785, 8.558], [2.76, 0.124, 5.684], [0.438, 2.083, 5.914], [7.77, 6.763, 9.658], [2.792, 8.955, 5.271], [9.818, 4.504, 11.684], [8.058, 8.325, 9.341], [9.087, 5.776, 12.353], [6.183, 6.572, 9.58], [1.633, 8.032, 10.766], [0.823, 3.657, 5.529], [3.24, 8.137, 10.647], [5.941, 1.25, 9.865], [8.203, 0.278, 10.314], [7.856, 2.746, 11.092], [1.385, 1.663, 11.245], [3.788, 9.513, 8.072], [1.086, 4.467, 7.98], [6.609, 2.054, 5.419], [2.963, 7.455, 6.102], [3.654, 6.697, 10.086], [4.731, 3.863, 5.794], [6.607, 0.9, 12.405], [4.812, 5.747, 9.542], [4.02, 1.155, 5.266], [4.63, 4.474, 12.173], [9.76, 9.025, 11.452], [3.941, 8.385, 12.062], [8.201, 5.135, 7.101], [9.337, 1.757, 5.671], [6.716, 5.608, 6.532], [10.362, 1.984, 11.654], [8.079, 3.522, 7.129], [2.84, 0.066, 7.303], [6.01, 0.874, 8.294], [5.526, 5.508, 12.98], [5.057, 2.26, 5.952], [9.622, 5.495, 6.331], [9.431, 3.123, 10.969], [7.144, 1.293, 10.946], [3.342, 8.028, 7.579], [1.396, 0.926, 5.224], [5.08, 5.308, 6.519], [0.684, 9.31, 10.697], [5.325, 7.429, 15.799], [7.493, 1.018, 7.615], [1.564, 0.081, 11.132], [3.017, 4.483, 12.636], [1.676, 6.366, 6.118], [4.88, 4.498, 10.591], [3.872, 8.929, 13.569], [9.837, 3.16, 9.404], [4.261, 6.503, 5.721], [3.601, 9.388, 9.672], [8.064, 5.236, 13.446], [0.707, 5.04, 6.468], [8.985, 9.423, 10.05], [0.707, 1.94, 7.496], [4.693, 2.921, 12.808], [5.08, 1.998, 7.565], [2.91, 2.892, 14.725], [8.968, 4.738, 23.182], [5.535, 10.164, 21.126], [8.95, 0.542, 20.431], [3.716, 2.151, 24.288], [7.216, 2.152, 24.29], [3.976, 2.805, 18.316], [5.465, 6.1, 24.663], [1.826, 8.71, 18.407], [1.969, 10.16, 21.162], [5.604, 8.793, 16.591], [9.156, 10.462, 17.138], [9.366, 6.344, 17.597], [0.212, 8.875, 22.906], [8.969, 3.296, 24.712], [3.716, 8.874, 22.904], [3.693, 10.073, 18.679], [4.688, 6.264, 16.751], [3.72, 6.152, 22.704], [0.165, 5.376, 18.609], [10.426, 8.04, 18.086], [7.21, 8.873, 22.905], [8.961, 9.987, 23.19], [7.214, 6.154, 22.704], [8.962, 0.852, 24.662], [2.202, 4.832, 21.016], [9.052, 9.456, 18.899], [5.464, 9.99, 23.193], [7.221, 3.624, 22.896], [1.965, 3.293, 24.706], [0.499, 1.102, 20.574], [5.097, 2.053, 20.564], [3.786, 3.531, 20.124], [10.434, 2.946, 20.244], [0.216, 6.154, 22.703], [5.469, 4.74, 23.181], [5.465, 0.855, 24.669], [0.213, 7.397, 24.293], [0.579, 0.364, 14.828], [3.715, 7.398, 24.292], [2.389, 6.925, 17.366], [8.96, 8.542, 24.717], [5.098, 4.814, 21.048], [10.178, 1.442, 16.421], [8.033, 7.439, 18.648], [7.638, 7.01, 20.67], [0.214, 2.151, 24.286], [1.964, 6.098, 24.659], [3.718, 3.622, 22.894], [1.964, 0.852, 24.66], [0.212, 0.903, 22.703], [4.241, 1.279, 16.321], [6.932, 1.104, 20.503], [7.211, 7.398, 24.294], [6.787, 0.082, 18.763], [0.222, 4.8, 20.442], [1.964, 9.985, 23.188], [5.209, 10.51, 17.483], [3.991, 6.585, 20.677], [5.695, 7.448, 20.527], [8.775, 8.544, 20.837], [0.539, 10.25, 19.046], [2.418, 2.035, 20.429], [3.722, 0.903, 22.705], [1.964, 8.541, 24.715], [3.726, 0.438, 20.597], [8.965, 2.382, 15.052], [7.212, 0.904, 22.706], [0.216, 3.623, 22.892], [5.461, 8.545, 24.722], [1.968, 4.737, 23.181], [8.965, 6.1, 24.661], [5.467, 3.298, 24.707], [2.38, 2.036, 12.463], [7.291, 2.509, 15.367], [0.328, 6.854, 14.543], [1.496, 2.047, 16.969], [1.981, 9.402, 16.359], [4.782, 10.292, 13.645], [6.382, 3.896, 14.843], [6.544, 0.964, 14.881], [2.579, 7.773, 19.94], [10.132, 6.726, 13.123], [3.18, 3.044, 13.299], [8.875, 5.345, 21.008], [3.127, 2.603, 16.796], [1.31, 9.568, 15.024], [7.95, 4.748, 17.8], [2.897, 4.513, 16.676], [9.324, 2.693, 17.794], [7.436, 2.886, 19.484], [3.352, 5.767, 17.408], [7.094, 9.248, 13.683], [3.747, 5.43, 18.879], [0.233, 8.452, 14.747], [7.946, 3.247, 18.109], [1.702, 6.37, 14.511], [6.345, 10.499, 13.668], [6.925, 2.526, 17.1], [2.35, 9.426, 13.862]]}, "run_times": ["melt and quench of 2 cells with the learned potential PET-MAD, 64 runs (171 atoms): 2,592 to 8,457 s each on 4 vCPUs (AMD EPYC, Intel Xeon).", "r²SCAN relaxation, 127 runs (171 atoms): 116 to 1,870 s each on 16 vCPUs (AMD EPYC, Intel Xeon).", "HSE06 single point, 4 runs (171 atoms): 499 to 594 s each on 16 vCPUs (AMD EPYC)."]}